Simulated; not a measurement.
{"material": "amorphous Mo₆₈Ni₁₈P₁₄", "nominal_atomic_percent": {"Mo": 68.0, "Ni": 18.0, "P": 14.0}, "how_its_cells_were_made": "The learned potential PET-MAD-S 1.6 cooled 6 melts of about 100 atoms (starting temperature 2100 to 2500 K) at 23 to 27 K/ps, with its pressure corrected to DFT's, to 45% of their starting temperature, and then to 300 K in a few ps. VASP, in r²SCAN at one k-point, without spin, then relaxed each glass's atoms and volume at 0 K. So fast a quench leaves more disorder than a real glass has, and the composition may really crystallise or unmix.", "cell": "Number 3 of 6. One cell's values scatter about the glass's.", "atoms_in_the_cell": {"Mo": 68, "Ni": 18, "P": 14}, "structure": {"method": "A learned potential's quench, relaxed in r²SCAN by VASP.", "cubic_cell_side_angstrom": 11.282, "positions_angstrom": {"Mo": [[4.01, 2.52, 8.61], [3.97, 5.26, 10.59], [10.75, 3.95, 5.01], [7.38, 3.13, 1.16], [1.93, 4.15, 8.94], [5.31, 7.04, 8.93], [1.01, 6.52, 10.37], [7.14, 6.69, 4.56], [11.18, 0.84, 6.42], [7.05, 0.33, 5.69], [0.19, 1.71, 0.63], [0.8, 10.46, 4.07], [0.07, 6.02, 1.44], [9.4, 10.97, 4.51], [9.88, 3.63, 2.07], [11.05, 3.78, 10.51], [9.41, 8.29, 8.07], [11.06, 1.74, 3.68], [9.19, 5.52, 11.25], [6.82, 0.81, 8.33], [2.85, 10.61, 9.15], [8.38, 2.21, 3.94], [7.54, 6.19, 7.33], [2.56, 0.89, 4.93], [5.7, 9.02, 4.75], [0.95, 8.27, 8.42], [6.91, 11.13, 2.82], [9.54, 1.29, 9.07], [4.57, 11.03, 7.2], [3.48, 6.95, 4.94], [3.56, 8.79, 2.28], [4.12, 5.06, 7.25], [5.93, 2.18, 3.64], [8.95, 2.06, 6.54], [5.08, 4.45, 1.66], [2.0, 3.55, 5.63], [8.45, 8.67, 5.64], [2.85, 6.35, 1.55], [7.24, 0.59, 11.13], [4.61, 2.29, 6.04], [6.74, 9.15, 7.51], [3.08, 2.5, 11.2], [10.23, 5.87, 8.81], [2.76, 11.11, 0.48], [10.13, 8.25, 10.69], [0.96, 5.97, 4.14], [1.06, 8.51, 1.49], [5.78, 2.85, 10.45], [1.29, 3.78, 2.48], [3.61, 8.45, 7.35], [5.26, 10.28, 0.77], [7.79, 9.31, 0.59], [9.98, 6.53, 5.87], [2.06, 1.3, 2.42], [7.7, 7.49, 9.94], [7.36, 6.46, 1.67], [1.16, 1.28, 9.39], [3.12, 8.34, 10.59], [5.71, 9.65, 9.67], [5.29, 4.73, 4.91], [5.33, 7.42, 0.39], [9.45, 5.88, 3.4], [6.64, 3.26, 7.09], [10.87, 10.45, 8.72], [1.76, 10.41, 6.89], [11.22, 3.32, 7.72], [1.4, 5.82, 6.84], [8.32, 3.62, 9.44]], "Ni": [[10.74, 9.5, 6.24], [8.09, 4.45, 5.28], [6.61, 5.24, 10.89], [3.25, 9.65, 4.93], [9.9, 10.95, 11.16], [10.6, 8.22, 3.96], [8.15, 8.69, 3.2], [9.93, 9.88, 2.15], [4.76, 0.64, 10.22], [5.06, 6.75, 2.97], [1.27, 8.11, 5.85], [0.88, 9.92, 10.71], [8.31, 10.13, 9.49], [3.62, 2.93, 3.53], [8.88, 10.79, 7.17], [5.12, 1.54, 1.31], [4.1, 11.16, 2.88], [9.12, 0.93, 1.92]], "P": [[7.18, 4.44, 3.25], [0.44, 10.86, 1.59], [9.2, 2.14, 0.04], [4.89, 0.09, 4.78], [5.96, 4.69, 8.87], [5.48, 7.1, 6.35], [9.6, 7.73, 1.75], [1.85, 4.53, 0.26], [3.26, 5.01, 3.52], [6.15, 8.61, 2.43], [1.73, 8.25, 3.77], [2.83, 6.59, 8.77], [9.19, 4.44, 7.13], [2.16, 1.72, 7.27]]}}, "density": {"method": "The volume that VASP's r²SCAN gave after the learned potential's quench.", "known_error": "Against 31 measured amorphous metals it was 3% high on average, and its root-mean-square error in a change was 9%.", "g_per_cm3": 9.27}, "resistivity": {"method": "Calculated by the Kubo–Greenwood formula, in r²SCAN without spin, by our plane-wave PAW DFT code, at 500 eV on a shifted 3×3×3 mesh. The formula's delta function is broadened to a half-width of 0.1 eV at 1/e of its height. The conductivity is averaged over the axes. The structure is VASP's relaxed one, with no thermal motion, so the temperature enters only by the Fermi function. Spin–orbit coupling, localisation beyond the cell, and a real sample's impurities, voids and surfaces are left out.", "known_error": "It narrowly missed our bar on 93 measured amorphous metals with under 40% of Mn, Fe and Co. It was about 10% low on average, and the root-mean-square error of the logarithm was 26% (32% among films), against 53% for one constant. By a split made afterwards, the 71 that are based on transition metals give 21% against 28%, with 83% of clearly different pairs in the right order, where our bar is 85%. All ten that measure over 300 µΩ cm came out at 0.4 to 0.7 of that. Only one of the 93 held nitrogen, and none was a boride or phosphide of an early transition metal.", "cautions": ["Some of these results are doubtful; see the notes after them."], "at_300_k_microohm_cm": 143.0, "at_other_broadenings_microohm_cm": {"0.05 eV": 152.0, "0.2 eV": 136.0, "0.4 eV": 127.0}, "notes_on_the_results": {"cautions": ["In this cell, the program found no broadening at which the conductivity is level at 300 K.", "Among the checked alloys that were calculated at 100 to 200 µΩ cm, one constant did as well as this method (22%), so a small difference from another such alloy may not be real."]}}, "density_of_states": {"method": "Our sums over the same levels, in r²SCAN without spin, by our plane-wave PAW DFT code, each broadened by exp(−x²/s²) with s = 0.15 eV, and counting both spins.", "known_error": "It wasn't checked against measurements. A measured Sommerfeld coefficient is larger than the bare one, by the electrons' coupling to vibrations and spins.", "at_the_fermi_level_per_ev_and_atom": 0.71}, "run_times": ["r²SCAN ground state and Kubo–Greenwood sums in our DFT code (100 atoms): 264 s on 16 vCPUs (AMD EPYC)."]}